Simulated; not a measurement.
{"formula": "Na2TlFeO4", "space_group": "P2/m", "property": "effective masses", "method": {"name": "r²SCAN+U without spin–orbit coupling or phonons, as the bare bands' conductivity masses, averaged over each edge's carriers at 300 K", "program": "The DFT code and BoltzTraP2 26.3.1", "known_error": "We have no test on magnets, whose masses depend strongly on the functional and the U."}, "notes": ["A carrier's mass is the harmonic mean over directions.", "The distance to the next band is the least at one k-point, among the states within 0.1 eV of the edge.", "The moments are held in their order, which a real crystal may have lost at 300 K. Another order, even of nearly the same energy, can halve or double a heavy mass.", "Values are capped at 50 mₑ. A heavier mass is only rough, and the interpolation's noise can make it far too light.", "These masses can depend strongly on the U, and with the same U two codes differed by a quarter in one of our tests. Real carriers in such a crystal may hop as small polarons, which are left out.", "The remaining notes are on the crystal's structure and ground state.", "In our tests on oxides, the gap in r²SCAN with a U missed measured ones by 0.5 eV on average, and was about as often too wide as too narrow.", "r²SCAN+U can choose the wrong magnetic order, or give one to a crystal that really has none."], "values": {"electron_mass_mₑ": 0.38, "electron_masses_by_direction_mₑ": {"at 4° from a": 0.29, "along b": 0.37, "at 4° from the normal to the ab plane": 0.57}, "electron_density_of_states_mass_mₑ": 0.38, "effective_density_of_conduction_states_at_300_K_per_cm3": 5.9e+18, "distance_to_the_next_conduction_band_of_its_spin_eV": 0.49, "hole_mass_mₑ": 2.1, "hole_masses_by_direction_mₑ": {"along b": 0.72, "at 6° from a": 29, "at 6° from the normal to the ab plane": "over 50"}, "hole_density_of_states_mass_mₑ": 6.0, "effective_density_of_valence_states_at_300_K_per_cm3": 3.7e+20, "distance_to_the_next_valence_band_of_its_spin_eV": 0.02}, "structure": {"cell": {"a": 5.596, "b": 3.191, "c": 5.723, "beta": 109.08}, "sites": [["Na", "1a", 0, 0, 0], ["Na", "1e", 0.5, 0.5, 0], ["Tl", "1f", 0, 0.5, 0.5], ["Fe", "1g", 0.5, 0, 0.5], ["O", "2m", 0.2671, 0, 0.7159], ["O", "2n", 0.2847, 0.5, 0.2912]], "relaxed_in": "r²SCAN+U (U = 2.5 eV on Fe)", "starting_structure": "a calculated one from the Alexandria database"}, "ground_state": {"method": "r²SCAN+U", "program": "dft", "energy_above_hull_meV_per_atom": 54, "magnetic_order": "antiferromagnetic"}, "notes_on_the_results": {"notes": ["Holes: 0.72 mₑ along b, 28.9 at 6° from a and 76 at 6° from the normal to the ab plane, with a harmonic mean of 2.09. Their density-of-states mass, with all bands and valleys, is 6.04 mₑ. At the edge's own wavevector, the next band of its spin lies 0.23 eV lower. Among the states within 0.1 eV of the edge, that vertical distance falls to about 0.02 eV.", "The magnetic cell is twice as large as the crystal's primitive cell. That folds the bands, so the next band can be the same one, brought from another wavevector."]}, "run_times": {"this_property": ["r²SCAN+U single point with band energies, 5 runs (16 atoms, 240 k-points, spin-polarised): from 20 s (bands at 84 k-points) to 33 s (bands at 298 k-points) on 16 vCPUs (Intel Xeon), summing to 2.4 min.", "BoltzTraP2, band interpolation and Boltzmann transport (16 atoms, 12 bands, 602 irreducible k-points): 10 s on 4 vCPUs (AMD EPYC).", "Together these used 39 vCPU-minutes."]}}